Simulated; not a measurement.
{"material": "RuAl on AlN(0001)", "family": "contacts to nitride semiconductors", "design": {"semiconductor": "AlN", "face": "(0001)", "contact": "RuAl"}, "name": "RuAl on AlN(0001)", "semiconductor": "AlN", "semiconductor_face": "(0001)", "contact": "RuAl", "contact_structure": "CsCl type", "contact_space_group": "Pm-3m", "spin": "none, so any magnetic order is left out", "terminating_element": null, "segregated_element": null, "method": "Periodic cells of alternating semiconductor and contact, each with two interfaces and its own orientation of the contact, which takes the strain. The learned potential PET-MAD chose each cell's endings and arrangement. Our DFT code then relaxed all but the semiconductor's middle in r²SCAN (PAW, 480 eV). A barrier joins r²SCAN's Fermi level to the bulk's HSE06 band edges through the electrostatic potential in that middle, with spin–orbit coupling in the valence edge. It is the named face's, and the interface energy is the mean of that face's and the opposite one's. The interface energy is against the bulk semiconductor and the strained contact, whose strain energy is the learned potential's, at the chemical potentials given, which are in the middle of any range that is left free, and against the pure element for any added atoms. That with no reservoir has each cell at the potentials that favour it least, of those that the two crystals allow. A relaxation has settled once its forces are under 0.12 eV/Å and the next step promises under 0.03 eV, or once they are under 0.35 eV/Å and two steps have gained under 0.03 eV.", "check_against_measurements": {"summary": "This method failed its comparison with measurements on such contacts. Against published electron barriers of 13 contacts on GaN and AlN, it was 1.16 eV off (root mean square), though studies of n-type and p-type layers differ by more than that among themselves. Within one study, the difference between two contacts was 1.00 eV off, which is worse than the 0.42 eV of predicting none. AlGaN₂, BN, most compounds and interface energies are unchecked. That comparison came before the search was made to favour stoichiometric faces, and a rerun of most of its cases was still worse than predicting none. The calculated gaps of GaN and AlN are 3.15 and 5.61 eV, against a measured 3.43 (Liu et al., MRS Proceedings) and 6.02 (Physical Review B 82, 075208, 2010). So these values are this method's, and aren't known to be a real contact's.", "properties": {}}, "notes": ["with one cell, the barrier is that of the arrangement found, and another search could give a different one", "on this polar face the barrier is rough, as the potential's slope in the semiconductor's middle is followed in a straight line to the face", "every interface is clean and at 0 K; the search lets the outer 3 to 4 Å of each crystal mix, which for a reactive metal can take up most or all of the contact, as that may be only 11 Å thick", "the search is short and can miss the lowest arrangement, and the barriers have no image lowering or band bending", "the k-mesh is shifted to leave out the zone's centre, so states at a band's very edge aren't sampled; a negative barrier means that the Fermi level lies in the band, and its size is rough", "VASP supplied the band edges' small steps from the k-mesh to the true extrema, and the spin–orbit shift", "in choosing the cells, any more or less N than a stoichiometric face has was priced at whichever end of the semiconductor's range of chemical potentials favours it least", "the search could add or remove outer atoms, so the element that meets the contact needn't be the one that usually ends this face"], "electron_barrier_eV": 3.07, "hole_barrier_eV": 2.54, "hse06_band_gap_eV": 5.61, "interface_energy_J_per_m2": 2.46, "interface_energy_with_no_reservoir_J_per_m2": 3.05, "values_are": "means over the cells", "cells_without_a_result": 0, "barrier_standard_error_eV": 0.27, "barrier_standard_error_is": "from the 0.27 eV by which such a contact's cells usually scatter", "chemical_potentials_against_the_elements_eV": {"Al": -0.71, "N": -2.55, "Ru": -0.71}, "cells": [{"contact_face": "(111)", "contact_strains_percent": [-2.6, -2.6], "area_angstrom2": 58.5, "formula": "Al95N63Ru26", "electron_barrier_eV": 3.07, "hole_barrier_eV": 2.54, "interface_energy_J_per_m2": 2.46, "rough_electron_barrier_at_the_opposite_face_eV": 2.55, "k_mesh": [4, 4, 1], "largest_force_eV_per_angstrom": 0.061, "relaxation_settled": true, "thickest_mixed_layer_angstrom": 0.0, "contact_atoms": 58, "contact_atoms_over_3.6_angstrom_from_the_semiconductors": 42, "structure_from_the_learned_potential": {"lattice_angstrom": [[-1.553, 8.069, 0.0], [-6.212, -5.38, 0.0], [1.038, -3.775, 36.353]], "species": ["Ru", "Ru", "Ru", "Ru", "Al", "Al", "Al", "Al", "Ru", "Ru", "Al", "Al", "Al", "Al", "N", "N", "N", "N", "N", "N", "N", "Al", "Al", "Al", "Al", "Al", "Al", "Al", "N", "N", "N", "N", "N", "N", "N", "Al", "Al", "Al", "Al", "Al", "Al", "Al", "N", "N", "N", "N", "N", "N", "N", "Al", "Al", "Al", "Al", "Al", "Al", "Al", "N", "N", "N", "N", "N", "N", "N", "Al", "Al", "Al", "Al", "Al", "Al", "Al", "N", "N", "N", "N", "N", "N", "N", "Al", "Al", "Al", "Al", "Al", "Al", "Al", "N", "N", "N", "N", "N", "N", "N", "Al", "Al", "Al", "Al", "Al", "Al", "Al", "N", "N", "N", "N", "N", "N", "N", "Al", "Al", "Al", "Al", "Al", "Al", "Al", "N", "N", "N", "N", "N", "N", "N", "Al", "Al", "Al", "Al", "Al", "Al", "Al", "N", "N", "N", "N", "N", "N", "N", "Al", "Al", "Al", "Al", "Al", "Al", "Al", "Al", "Al", "Al", "Al", "Ru", "Ru", "Ru", "Ru", "Al", "Al", "Al", "Al", "Ru", "Ru", "Ru", "Ru", "Al", "Al", "Al", "Al", "Ru", "Ru", "Ru", "Ru", "Al", "Al", "Al", "Al", "Ru", "Ru", "Ru", "Ru", "Al", "Al", "Al", "Al", "Ru", "Ru", "Ru", "Ru", "Al", "Al", "Al", "Al"], "cartesian_positions_angstrom": [[-6.495, -2.923, -14.426], [-3.361, -0.259, -14.399], [-4.115, 3.775, -14.273], [-7.219, 1.05, -14.26], [-2.594, 1.956, -13.651], [-6.441, 3.325, -13.599], [-5.674, -0.705, -13.598], [-3.381, 6.028, -13.571], [-0.914, 0.236, -12.59], [-4.293, -2.535, -12.49], [-3.231, -0.359, -12.01], [-6.749, -2.736, -11.983], [-4.004, 3.847, -11.836], [-7.359, 0.928, -11.77], [-1.55, 7.942, -10.359], [-3.11, 5.256, -10.345], [-6.323, 0.103, -10.327], [-1.438, 2.684, -10.298], [-4.568, 2.803, -10.292], [-4.691, -2.698, -10.265], [-3.167, 0.005, -10.203], [-1.58, -0.972, -9.724], [-4.773, -0.893, -9.73], [-3.057, 1.822, -9.704], [-6.112, 1.867, -9.664], [-1.559, 4.462, -9.633], [-6.165, -3.705, -9.644], [-4.7, 4.558, -9.554], [-1.552, -0.92, -7.819], [-4.697, -0.895, -7.814], [-3.091, 1.804, -7.807], [-6.185, 1.816, -7.791], [-6.206, -3.621, -7.778], [-1.551, 4.475, -7.762], [-4.668, 4.504, -7.713], [-3.116, -0.007, -7.218], [-6.214, 0.011, -7.17], [-1.545, 2.677, -7.165], [-1.556, 8.046, -7.166], [-4.637, 2.695, -7.152], [-3.098, 5.383, -7.146], [-4.681, -2.674, -7.149], [-4.667, -2.685, -5.27], [-6.212, 0.005, -5.284], [-3.107, -0.004, -5.309], [-4.654, 2.687, -5.274], [-0.002, -0.008, -5.283], [-1.551, 2.685, -5.28], [-3.102, 5.38, -5.269], [-6.213, -3.591, -4.67], [-1.55, 4.481, -4.672], [-4.659, -0.891, -4.676], [-6.211, 1.793, -4.67], [-1.558, -0.896, -4.674], [-3.104, 1.786, -4.676], [-4.66, 4.484, -4.673], [-6.212, -3.586, -2.781], [-1.553, 4.483, -2.781], [-4.659, -0.897, -2.781], [-6.212, 1.793, -2.781], [-1.553, -0.897, -2.781], [-3.106, 1.793, -2.781], [-4.659, 4.483, -2.781], [-4.659, -2.69, -2.193], [-6.212, 0.0, -2.193], [-3.106, 0.0, -2.193], [-4.659, 2.69, -2.193], [0.0, 0.0, -2.193], [-1.553, 2.69, -2.193], [-3.106, 5.38, -2.193], [-4.659, -2.69, -0.294], [-6.212, 0.0, -0.294], [-3.106, 0.0, -0.294], [-4.659, 2.69, -0.294], [0.0, 0.0, -0.294], [-1.553, 2.69, -0.294], [-3.106, 5.38, -0.294], [-6.212, -3.586, 0.294], [-1.553, 4.483, 0.294], [-4.659, -0.897, 0.294], [-6.212, 1.793, 0.294], [-1.553, -0.897, 0.294], [-3.106, 1.793, 0.294], [-4.659, 4.483, 0.294], [-6.212, -3.586, 2.193], [-1.553, 4.483, 2.193], [-4.659, -0.897, 2.193], [-6.212, 1.793, 2.193], [-1.553, -0.897, 2.193], [-3.106, 1.793, 2.193], [-4.659, 4.483, 2.193], [-4.659, -2.69, 2.781], [-6.212, 0.0, 2.781], [-3.106, 0.0, 2.781], [-4.659, 2.69, 2.781], [0.0, 0.0, 2.781], [-1.553, 2.69, 2.781], [-3.106, 5.38, 2.781], [-4.662, -2.689, 4.687], [-6.216, -0.005, 4.683], [-3.106, 0.0, 4.696], [-4.657, 2.692, 4.687], [0.001, -0.002, 4.687], [-1.555, 2.696, 4.683], [-3.099, 5.379, 4.683], [-6.222, -3.585, 5.257], [-1.553, 4.483, 5.284], [-4.668, -0.895, 5.265], [-6.208, 1.785, 5.256], [-1.55, -0.904, 5.266], [-3.101, 1.8, 5.266], [-4.653, 4.491, 5.256], [-4.649, 4.505, 7.16], [-6.198, 1.776, 7.16], [-6.236, -3.587, 7.161], [-4.672, -0.897, 7.18], [-3.1, 1.807, 7.18], [-1.545, -0.907, 7.181], [-1.553, 4.484, 7.213], [-3.106, 0.002, 7.7], [-4.676, -2.707, 7.707], [-4.666, 2.715, 7.709], [-7.74, 2.686, 7.709], [-3.101, 5.379, 7.795], [-6.216, -0.002, 7.793], [-1.555, 2.696, 7.796], [-4.716, -2.742, 9.604], [-4.678, 2.766, 9.606], [-7.693, 2.668, 9.608], [-3.108, 0.002, 9.608], [-3.104, 5.415, 9.76], [-6.185, -0.02, 9.758], [-1.586, 2.674, 9.761], [-1.513, -0.773, 10.193], [-4.576, -0.995, 10.191], [-3.236, 1.769, 10.199], [-6.244, -3.66, 10.31], [-4.709, 4.55, 10.31], [-6.132, 1.802, 10.308], [-1.554, 4.484, 10.497], [-5.539, -0.359, 12.467], [-2.188, 2.293, 12.465], [-3.124, 6.135, 12.467], [-6.205, 3.582, 12.504], [-3.93, -2.195, 12.914], [-4.579, 1.813, 12.912], [-0.787, 0.376, 12.916], [-1.546, 4.486, 13.179], [-3.1, -0.0, 14.046], [-6.972, 1.364, 14.063], [-6.195, -2.706, 14.065], [-3.896, 4.033, 14.063], [-6.204, 3.588, 14.906], [-5.419, -0.433, 14.915], [-2.316, 2.227, 14.915], [-3.115, 6.278, 14.913], [-4.644, 1.794, 15.793], [-1.546, 4.484, 15.849], [-3.879, -2.233, 15.785], [-0.774, 0.443, 15.783], [-6.195, -2.693, 16.672], [-3.098, 0.002, 16.677], [-6.982, 1.357, 16.671], [-3.884, 4.031, 16.67], [-5.433, -0.443, 17.559], [-2.322, 2.247, 17.562], [-6.203, 3.586, 17.567], [-3.098, 6.273, 17.554], [-0.773, 0.454, 18.425], [-3.879, -2.235, 18.426], [-1.542, 4.483, 18.45], [-4.648, 1.79, 18.444], [-6.204, -2.691, 19.317], [-3.098, 0.005, 19.312], [-6.983, 1.349, 19.294], [-3.875, 4.036, 19.288], [-3.114, 6.283, 20.185], [-6.201, 3.595, 20.191], [-2.315, 2.239, 20.215], [-5.42, -0.456, 20.208], [-0.771, 0.459, 21.038], [-3.882, -2.237, 21.049], [-1.537, 4.487, 21.066], [-4.658, 1.79, 21.066]]}, "structure_relaxed_in_r2scan": {"lattice_angstrom": [[-1.553, 8.069, 0.0], [-6.212, -5.38, 0.0], [1.261, -3.581, 36.41]], "species": ["Ru", "Ru", "Ru", "Ru", "Al", "Al", "Al", "Al", "Ru", "Ru", "Al", "Al", "Al", "Al", "N", "N", "N", "N", "N", "N", "N", "Al", "Al", "Al", "Al", "Al", "Al", "Al", "N", "N", "N", "N", "N", "N", "N", "Al", "Al", "Al", "Al", "Al", "Al", "Al", "N", "N", "N", "N", "N", "N", "N", "Al", "Al", "Al", "Al", "Al", "Al", "Al", "N", "N", "N", "N", "N", "N", "N", "Al", "Al", "Al", "Al", "Al", "Al", "Al", "N", "N", "N", "N", "N", "N", "N", "Al", "Al", "Al", "Al", "Al", "Al", "Al", "N", "N", "N", "N", "N", "N", "N", "Al", "Al", "Al", "Al", "Al", "Al", "Al", "N", "N", "N", "N", "N", "N", "N", "Al", "Al", "Al", "Al", "Al", "Al", "Al", "N", "N", "N", "N", "N", "N", "N", "Al", "Al", "Al", "Al", "Al", "Al", "Al", "N", "N", "N", "N", "N", "N", "N", "Al", "Al", "Al", "Al", "Al", "Al", "Al", "Al", "Al", "Al", "Al", "Ru", "Ru", "Ru", "Ru", "Al", "Al", "Al", "Al", "Ru", "Ru", "Ru", "Ru", "Al", "Al", "Al", "Al", "Ru", "Ru", "Ru", "Ru", "Al", "Al", "Al", "Al", "Ru", "Ru", "Ru", "Ru", "Al", "Al", "Al", "Al", "Ru", "Ru", "Ru", "Ru", "Al", "Al", "Al", "Al"], "cartesian_positions_angstrom": [[-6.695, -3.055, -14.472], [-3.566, -0.465, -14.416], [-4.314, 3.583, -14.388], [-7.481, 0.822, -14.238], [-2.811, 1.747, -13.686], [-6.686, 3.157, -13.735], [-5.86, -0.848, -13.556], [-3.626, 5.807, -13.508], [-1.08, 0.133, -12.624], [-4.515, -2.72, -12.494], [-3.356, -0.524, -12.004], [-7.045, -2.819, -12.036], [-4.582, 3.338, -12.058], [-7.724, 0.777, -11.577], [-1.592, 7.956, -10.293], [-2.978, 5.398, -10.246], [-6.34, 0.076, -10.281], [-1.474, 2.677, -10.256], [-4.613, 2.751, -10.286], [-4.656, -2.701, -10.212], [-3.2, -0.034, -10.203], [-1.6, -0.906, -9.624], [-4.801, -0.907, -9.694], [-3.077, 1.79, -9.729], [-6.172, 1.836, -9.655], [-1.543, 4.436, -9.569], [-6.152, -3.686, -9.673], [-4.603, 4.583, -9.682], [-1.57, -0.893, -7.736], [-4.7, -0.892, -7.776], [-3.101, 1.798, -7.806], [-6.196, 1.812, -7.764], [-6.206, -3.617, -7.77], [-1.547, 4.462, -7.702], [-4.642, 4.5, -7.773], [-3.135, 0.005, -7.19], [-6.216, 0.012, -7.154], [-1.545, 2.66, -7.163], [-1.554, 8.059, -7.16], [-4.64, 2.708, -7.18], [-3.104, 5.381, -7.154], [-4.662, -2.69, -7.191], [-4.66, -2.69, -5.283], [-6.213, 0.006, -5.262], [-3.115, 0.002, -5.283], [-4.654, 2.693, -5.278], [0.001, -0.005, -5.267], [-1.552, 2.678, -5.267], [-3.108, 5.38, -5.262], [-6.208, -3.59, -4.678], [-1.554, 4.479, -4.681], [-4.662, -0.898, -4.681], [-6.208, 1.796, -4.676], [-1.559, -0.894, -4.681], [-3.108, 1.79, -4.677], [-4.661, 4.485, -4.68], [-6.212, -3.586, -2.781], [-1.553, 4.483, -2.781], [-4.659, -0.897, -2.781], [-6.212, 1.793, -2.781], [-1.553, -0.897, -2.781], [-3.106, 1.793, -2.781], [-4.659, 4.483, -2.781], [-4.659, -2.69, -2.193], [-6.212, 0.0, -2.193], [-3.106, 0.0, -2.193], [-4.659, 2.69, -2.193], [0.0, 0.0, -2.193], [-1.553, 2.69, -2.193], [-3.106, 5.38, -2.193], [-4.659, -2.69, -0.294], [-6.212, 0.0, -0.294], [-3.106, 0.0, -0.294], [-4.659, 2.69, -0.294], [0.0, 0.0, -0.294], [-1.553, 2.69, -0.294], [-3.106, 5.38, -0.294], [-6.212, -3.586, 0.294], [-1.553, 4.483, 0.294], [-4.659, -0.897, 0.294], [-6.212, 1.793, 0.294], [-1.553, -0.897, 0.294], [-3.106, 1.793, 0.294], [-4.659, 4.483, 0.294], [-6.212, -3.586, 2.193], [-1.553, 4.483, 2.193], [-4.659, -0.897, 2.193], [-6.212, 1.793, 2.193], [-1.553, -0.897, 2.193], [-3.106, 1.793, 2.193], [-4.659, 4.483, 2.193], [-4.659, -2.69, 2.781], [-6.212, 0.0, 2.781], [-3.106, 0.0, 2.781], [-4.659, 2.69, 2.781], [0.0, 0.0, 2.781], [-1.553, 2.69, 2.781], [-3.106, 5.38, 2.781], [-4.662, -2.69, 4.68], [-6.217, -0.006, 4.677], [-3.107, 0.0, 4.686], [-4.657, 2.692, 4.68], [0.001, -0.003, 4.68], [-1.556, 2.696, 4.676], [-3.1, 5.378, 4.677], [-6.223, -3.586, 5.264], [-1.554, 4.482, 5.291], [-4.667, -0.895, 5.273], [-6.208, 1.784, 5.263], [-1.551, -0.904, 5.272], [-3.102, 1.799, 5.273], [-4.654, 4.491, 5.264], [-4.653, 4.505, 7.157], [-6.196, 1.775, 7.154], [-6.237, -3.591, 7.155], [-4.671, -0.898, 7.174], [-3.103, 1.804, 7.173], [-1.548, -0.907, 7.172], [-1.555, 4.482, 7.206], [-3.106, 0.001, 7.726], [-4.681, -2.706, 7.726], [-4.664, 2.714, 7.728], [-7.742, 2.68, 7.723], [-3.103, 5.38, 7.81], [-6.216, -0.004, 7.807], [-1.558, 2.691, 7.812], [-4.729, -2.736, 9.601], [-4.669, 2.771, 9.604], [-7.692, 2.655, 9.594], [-3.106, 0.0, 9.613], [-3.103, 5.412, 9.748], [-6.189, -0.02, 9.744], [-1.586, 2.673, 9.75], [-1.509, -0.776, 10.224], [-4.581, -0.991, 10.216], [-3.237, 1.768, 10.238], [-6.248, -3.674, 10.308], [-4.716, 4.559, 10.308], [-6.127, 1.803, 10.305], [-1.554, 4.48, 10.488], [-5.528, -0.316, 12.493], [-2.131, 2.285, 12.489], [-3.131, 6.106, 12.485], [-6.188, 3.599, 12.529], [-3.94, -2.171, 12.97], [-4.535, 1.831, 12.951], [-0.768, 0.337, 12.942], [-1.523, 4.489, 13.226], [-3.076, 0.008, 14.106], [-6.932, 1.373, 14.119], [-6.18, -2.716, 14.118], [-3.891, 4.041, 14.09], [-6.183, 3.595, 14.943], [-5.404, -0.436, 14.952], [-2.297, 2.247, 14.955], [-3.08, 6.271, 14.946], [-4.63, 1.792, 15.817], [-1.514, 4.486, 15.912], [-3.855, -2.226, 15.8], [-0.759, 0.447, 15.779], [-6.167, -2.699, 16.719], [-3.078, 0.009, 16.716], [-6.97, 1.378, 16.703], [-3.866, 4.033, 16.688], [-5.427, -0.435, 17.569], [-2.308, 2.263, 17.608], [-6.174, 3.584, 17.607], [-3.081, 6.257, 17.587], [-0.767, 0.446, 18.406], [-3.876, -2.234, 18.452], [-1.52, 4.478, 18.504], [-4.64, 1.782, 18.471], [-6.196, -2.715, 19.362], [-3.075, 0.014, 19.339], [-6.98, 1.364, 19.322], [-3.864, 4.032, 19.312], [-3.106, 6.273, 20.222], [-6.174, 3.605, 20.254], [-2.307, 2.254, 20.266], [-5.413, -0.463, 20.203], [-0.756, 0.466, 20.983], [-3.884, -2.241, 21.089], [-1.518, 4.504, 21.128], [-4.64, 1.789, 21.098]]}}], "notes_on_the_results": {"notes": ["the search could add or remove atoms at the chemical potentials given, as if from a reservoir, and the interface energy includes what that gained; had the two crystals been their only source, with pure elements left over, the same cells would give 3.05 J/m², or less if those elements reacted in turn"]}, "run_times": ["structure search with the learned potential PET-MAD (184 atoms): 962 s on 16 vCPUs (AMD EPYC).", "r²SCAN relaxation in our DFT code (184 atoms): 229 s on 16 vCPUs (AMD EPYC).", "r²SCAN single point in our DFT code (184 atoms): 961 s on 16 vCPUs (AMD EPYC)."]}